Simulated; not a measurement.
{"formula": "CsC2N2I3", "space_group": "Pmmn", "property": "band gap under pressure", "method": {"name": "r²SCAN+rVV10, from cells of slightly less and more volume with the shape and atoms relaxed, at 0 K", "program": "dft", "known_error": "In our tests of r²SCAN on nine mostly stiff crystals without moments, the gap's dE/d ln V was on average 1.0 eV from the measured one and its dE/dP 7 meV per GPa, though a soft crystal's error per GPa can be many times that."}, "notes": ["The slopes leave out spin–orbit coupling, which can change them.", "The remaining notes are on the crystal's structure and ground state.", "The gap in r²SCAN+rVV10 is typically 20 to 30% too narrow, by our tests.", "With spin–orbit coupling a gap in r²SCAN+rVV10 is usually too narrow, so it needn't be nearer the real one than the gap without."], "caution": "Some of these results are doubtful; see the notes after them.", "structure": {"origin_choice": 2, "cell": {"a": 6.672, "b": 16.207, "c": 4.484}, "sites": [["Cs", "2a", 0.25, 0.25, 0.1534], ["C", "4e", 0.25, 0.0389, 0.7205], ["N", "4e", 0.25, 0.1044, 0.6157], ["I", "2b", 0.25, 0.75, 0.2751], ["I", "4e", 0.25, 0.5745, 0.9209]], "relaxed_in": "r²SCAN+rVV10", "starting_structure": "a calculated one from the Materials Project"}, "values": {"gap_slope_with_pressure_meV_per_GPa": 13.5, "gap_slope_with_log_volume_eV": -0.14, "least_direct_gap_slope_with_log_volume_eV": -0.88, "hydrostatic_bulk_modulus_GPa": 10.4}, "ground_state": {"method": "r²SCAN+rVV10", "program": "dft", "energy_above_hull_meV_per_atom": 457, "band_gap_eV": 3.64, "band_gap_with_spin_orbit_eV": 3.43, "magnetic_order": "none"}, "notes_on_the_results": {"notes": ["With 2% less and more volume (steps of 0.02 in ln V), and the shape and atoms relaxed, the pressure changes by +0.22 and −0.19 GPa, which is a bulk modulus of 10.4 GPa. Each 1% of volume changes a by 0.48%, b by 0.16% and c by 0.35%.", "The r²SCAN+rVV10 gap changes by +1 meV when squeezed and by −5 meV when stretched, so dE/d ln V is −0.14 eV and dE/dP is 13.5 meV per GPa. The two sides differ, so that slope is rough.", "The least direct gap changes by +16 meV when squeezed and by −19 meV when stretched, so its dE/d ln V is −0.88 eV and its dE/dP is 84.8 meV per GPa.", "A slope of under 1 eV in the volume is within the method's error, so even its sign is unsure."]}, "run_times": {"this_property": ["r²SCAN+rVV10 relaxation in a fixed cell, 8 runs (16 atoms, 84 k-points): from 9 s to 79 s (both of those: 3 steps) on 16 vCPUs, summing to 4.8 min.", "r²SCAN+rVV10 single point with band energies, 3 runs (16 atoms, 24 k-points, bands at 36 k-points): 5 to 12 s each on 16 vCPUs, summing to 29 s.", "Together these used 85 vCPU-minutes."]}}